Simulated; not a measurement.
{"formula": "Mn2SiB2", "space_group": "Cmmm", "property": "magnetocrystalline anisotropy and orbital moments", "method": {"name": "r²SCAN with spin–orbit coupling, in the projected form, by second variation, summed by tetrahedra", "program": "dft", "known_error": "On 20 ferromagnetic metals in our tests, given their measured structures and orders, it had the measured easy direction for 16 and the anisotropy constant within a factor of two for 10, but another order can reverse its sign. r²SCAN has no unique form for spins that can tilt. On 60 random magnets with small cells, in the DFT code but with smearing, older PAW data and coarser k-meshes, the spin–orbit part in its multicollinear form, which we trust less, differed from the projected form's by a median of 21%, and had the other sign for 6. In the projected form, second variation came within 10% of self-consistent runs for 56 of the 58 of those that had both."}, "notes": ["The anisotropy is for 0 K, and includes the dipolar energy. We haven't tested the orbital moments against measurements.", "The remaining notes are on the crystal's structure and ground state.", "r²SCAN can give a metal moments that are too large, or that the real one lacks, and can choose the wrong order."], "structure": {"cell": {"a": 2.98, "b": 10.294, "c": 2.963}, "sites": [["Mn", "4i", 0, 0.1357, 0], ["Si", "2c", 0.5, 0, 0.5], ["B", "4j", 0, 0.295, 0.5]], "relaxed_in": "r²SCAN", "starting_structure": "a calculated one from the Open Quantum Materials Database"}, "values": {"anisotropy_constant_MJ_per_m3": 0.13, "anisotropy_energy_meV_per_magnetic_atom": 0.018, "easy_axis": "b", "hard_axis": "c", "direction_is_clear_of_the_k_point_error": true, "orbital_moments_μB": {"spins along b": {"Mn": 0.008}, "spins along a": {"Mn": 0.011}}}, "ground_state": {"method": "r²SCAN", "program": "dft", "energy_above_hull_meV_per_atom": 77, "magnetic_order": "antiferromagnetic"}, "notes_on_the_results": {"notes": ["In the calculated order, spins are parallel out to 2.79 Å, and opposed in all of the Mn–Mn pairs at 2.96 Å and in none at 2.98 Å. The real crystal's pattern can be another.", "Spin–orbit coupling is added to the collinear state by second variation. In r²SCAN the spin moments within atomic spheres are Mn ±2.35 μB.", "The easiest direction is b. Spins along a cost 0.0181 meV per magnetic atom more, and along c, the hardest, 0.1249. The barrier between the first two is K = 0.127 MJ/m³, to within about 0.006 from the k-points and how they are summed.", "In meV per magnetic atom, the energy along a less that along b is made of +0.0128 from spin–orbit coupling in second variation with smearing, −0.0003 from removing the smearing and +0.0056 from the dipolar fields between the atoms (without a sample's shape). Half the change in each element's spin–orbit energy is Mn +0.0131, Si −0.0004, B +0.0000. That splits what two elements cause together equally between them, and would add up to the first part if second order were exact.", "Orbital moments are means over a site's atoms, projected on orthogonalised (Löwdin) atomic orbitals, in second variation, and positive where parallel to the atom's spin.", "The dipolar part is summed over the spin density of the run without spin–orbit coupling. It leaves out each atom's field on itself, taking an atom to be all the points that lie nearest to it. With touching spheres as the atoms, it would be +0.0041 meV per magnetic atom, in place of +0.0056.", "In its projected form, r²SCAN sees the spin density only along the direction that is being tested, so a tilt of the spins away from that direction has no exchange field.", "The finest k-mesh has 3,200 points. The directions' energies are summed on it by tetrahedra, which have no smearing but converge more slowly with the k-mesh. The density, the spin and orbital moments and the elements' shares have a Gaussian smearing of 0.1 eV. The PAW data and the cutoff, of 528 eV, are the defaults of the DFT code."]}, "run_times": {"this_property": ["r²SCAN single point (10 atoms, 400 k-points, spin-polarised): 6 s on 4 vCPUs (Intel Xeon).", "NumPy and SciPy, dipolar sum over the spin density: 2 s on 4 vCPUs (Intel Xeon).", "r²SCAN single point with force-theorem magnetic anisotropy, continued from the converged state (10 atoms, 400 k-points, 3,200-point k-mesh for the non-self-consistent bands, spin-polarised): 91 s on 4 vCPUs (Intel Xeon).", "Together these used 6.6 vCPU-minutes."]}}